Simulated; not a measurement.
{"formula": "HfTa4Mn5", "space_group": "P4/mmm", "property": "electric field gradients and quadrupole couplings", "method": {"name": "r²SCAN", "program": "dft", "known_error": "In our tests on 74 crystals, 83 quadrupole couplings of various elements lay typically 10% from the measured ones, and within 25% four times in five, though small ones can be far off."}, "notes": ["The gradients are for atoms at rest. Vzz is the tensor's principal value of largest size. A coupling is the size of eQVzz/h, for the isotope's tabulated quadrupole moment Q (Stone, IAEA, INDC(NDS)-0833, 2021). A site's number counts its element's sites in the structure's order.", "Spin–orbit coupling is left out, which can move the gradients at and beside Hf and Ta. In our tests it moved some heavy elements' by next to nothing, and Bi's in Bi₂Se₃ by over half."], "caution": "Some of these results are doubtful; see the notes after them.", "structure": {"cell": {"a": 3.059, "c": 15.348}, "sites": [["Hf", "1a", 0, 0, 0], ["Ta", "2g", 0, 0, 0.2017], ["Ta", "2g", 0, 0, 0.4007], ["Mn", "1d", 0.5, 0.5, 0.5], ["Mn", "2h", 0.5, 0.5, 0.1076], ["Mn", "2h", 0.5, 0.5, 0.3034]], "relaxed_in": "r²SCAN", "starting_structure": "a calculated one from the Alexandria database"}, "values": {"sites": {"Hf": {"Vzz_1e21_V_per_m2": -5.65, "asymmetry": 0.0, "isotope": "177Hf", "quadrupole_coupling_size_MHz": 460, "highest_NQR_line_MHz": 98.6}, "Ta1": {"Vzz_1e21_V_per_m2": 1.34, "asymmetry": 0.0, "isotope": "181Ta", "quadrupole_coupling_size_MHz": 103, "highest_NQR_line_MHz": 22.0}, "Ta2": {"Vzz_1e21_V_per_m2": 0.94, "asymmetry": 0.0, "isotope": "181Ta", "quadrupole_coupling_size_MHz": 71.7, "highest_NQR_line_MHz": 15.4}, "Mn1": {"Vzz_1e21_V_per_m2": -0.51, "asymmetry": 0.0, "Vzz_axis": "along c", "isotope": "55Mn", "quadrupole_coupling_size_MHz": 4.06, "highest_NQR_line_MHz": 1.22}, "Mn2": {"Vzz_1e21_V_per_m2": 1.22, "asymmetry": 0.0, "Vzz_axis": "along c", "isotope": "55Mn", "quadrupole_coupling_size_MHz": 9.76, "highest_NQR_line_MHz": 2.93}, "Mn3": {"Vzz_1e21_V_per_m2": -0.75, "asymmetry": 0.0, "Vzz_axis": "along c", "isotope": "55Mn", "quadrupole_coupling_size_MHz": 6.01, "highest_NQR_line_MHz": 1.8}}}, "ground_state": {"method": "r²SCAN", "program": "dft", "energy_above_hull_meV_per_atom": 38, "magnetic_order": "none"}, "notes_on_the_results": {"notes": ["By Löwdin's projections, Mn1's d orbitals hold 5.98 electrons, and dxy + dx²−y² − (dxz + dyz)/2 − dz² is 0.00, with z along the axis of Vzz; Mn2's d orbitals hold 6.02 electrons, and dxy + dx²−y² − (dxz + dyz)/2 − dz² is +0.01, with z along the axis of Vzz; Mn3's d orbitals hold 5.99 electrons, and dxy + dx²−y² − (dxz + dyz)/2 − dz² is −0.01, with z along the axis of Vzz. These counts move charge from anions to cations, so they compare only between sites with like neighbours, and to about 0.03 electron. A positive imbalance makes Vzz more positive, but uneven p orbitals, which aren't counted, often outweigh it.", "At Hf, Ta1 and Ta2, a coarser mesh of k-points may change the gradient by up to a quarter, or by 0.04 × 10²¹ V/m² where it is small."]}, "run_times": {"this_property": ["r²SCAN single point with electric field gradients (10 atoms, 2,888 k-points): 26 s on 16 vCPUs (AMD EPYC).", "r²SCAN single point with electric field gradients (10 atoms, 1,350 k-points): 53 s on 4 vCPUs (AMD EPYC).", "r²SCAN single point (10 atoms, 676 k-points): 45 s on 4 vCPUs (AMD EPYC).", "Together these used 13 vCPU-minutes."]}}